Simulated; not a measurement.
{"material": "A free film of zinc blende (F-43m) AlN with (110) faces, 10 layers of cations thick, in a 2×2 cell, at its crystal's own lattice, with 5 × (H2O taken up) on each face of the cell", "series": ["A free film of zinc blende (F-43m) AlN with (110) faces, 10 layers of cations thick, in a 2×2 cell, at its crystal's own lattice, with n × (H2O taken up) on each face of the cell. What changes is the number n.", "A free film of zinc blende (F-43m) AlN with (110) faces, 10 layers of cations thick, in a 2×2 cell, at its crystal's own lattice, with both faces ended alike. What changes is the ending."], "method": "Plane-wave PAW DFT in VASP 6.6.1, with static nuclei and a 600 eV cutoff, on a neutral periodic film of Al40N40H20O10 with 14 Å of vacuum and a dipole correction. It was cut from the crystal's r²SCAN+rVV10 structure (indexed on a cell of 4.362, 4.362 and 4.362 Å at 90.0°, 90.0° and 90.0°), with a face of 6.169 × 8.725 Å at 90.0°. Energies are on a 2×1 k-mesh that is shifted off Γ. Levels are on a 2×2 one with Γ, which can miss a band's edge, and so are HSE06's energies, as differences from r²SCAN+rVV10's. One-shot HSE06 is HSE06's energy and levels on r²SCAN+rVV10's orbitals, without self-consistency. There is no vibrational energy, substrate or electrode. The learned potential PET-MAD, with an electrostatic term of ours, relaxed 1152 arrangements of a face on 1 cut of the crystal, with the inside held, and then 48 whole films. With its steps, r²SCAN+rVV10 relaxed 8 structures, and this is the lowest that keeps the phase. The others ended +0.03, +0.21, +0.26, +0.29, +0.91, +0.91 and +1.16 eV from it. No larger cell was searched, and no other phase unless the film fell into it. Its cations were cut only as they can be in the face's smallest cell. Every atom was free, with no symmetry. The other functionals' values are single points on that structure and on its crystal's. By our own marks, a film keeps its phase if at most a twentieth of its middle layers' bonds break, as few are new, and as vectors they lie within 0.35 Å of the crystal's on average. A bond that moves by over 1.2 Å counts as broken.", "known_errors": ["r²SCAN+rVV10's adsorption energies of water, with no vibrations, against 10 heats measured on oxides' powders: 39% off on average (our mark is 25%), and 10 are too large in size; the changes between them are 59% off (mark 50%), and 26 of 33 go the right way. This missed our marks.", "r²SCAN+rVV10's adsorption energies of water and ammonia, with no vibrations, against 6 from thermal desorption off single faces of TiO2 and MgO: 24% off on average (our mark is 25%), and 5 are too large in size; the changes between them are 40% off (mark 50%), and 6 of 6 go the right way. This met our marks.", "r²SCAN+rVV10's surface energies with water, against 7 measured on powders: 62% off on average (our mark is 25%), and 0 are too large in size; the changes between them are 92% off (mark 50%), and 13 of 17 go the right way. This missed our marks.", "The crystals' ionisation energies in HSE06, one-shot or self-consistent, against 9 from photoemission on oxides and GaN: 7% off on average (our mark is 10%), and 3 are too large in size; the changes between them are 71% off (mark 50%), and 24 of 27 go the right way. This missed our marks.", "A search with twice the effort, from another seed, found a lower form, by over 0.02 J/m², in 3 of 34 films with an ending or moved ions that keep their phase. The largest gain was 0.09 J/m², or 8% of their mean surface energy.", "The records give the forms so found, but a film with no such start may have missed as much.", "With hydrogen on the faces, the levels depend on which of several nearly tied arrangements is lowest. In 33 of our first 94 watered films with several forms, those within 0.1 eV of each other differed by over 0.5 eV in the vacuum's step, and by up to 1.9 eV, or 30% of an ionisation energy.", "In PBEsol, Quantum ESPRESSO's energies for each area differ from VASP's by 1.1% on average, in 82 of our bare films.", "On average over the 39 of our bare AlN films that had both, one-shot HSE06 differs from self-consistent HSE06 by 0.2% in the energy for each area, +0.12 eV (+1.9%) in the ionisation energy and +0.01 eV (+0.3%) in the gap."], "thickness_at_the_crystal's_density_nm": 1.54, "r²SCAN+rVV10_phase": "Of the 96 bonds that its middle has as cut, it has broken 0, and it has made 0 new. As vectors they lie 0.01 Å from the crystal's. The coordination there is 4.0. So it keeps its phase.", "energies": {"about": "The film's energy over that of its crystal and the gases, for the area of its two faces, so it's their mean. The cell takes up 10 H2O, as free molecules at 0 K.", "surface_energy_J_per_m2": {"r²SCAN+rVV10": -1.65, "r²SCAN": -1.673, "PBEsol": -1.499, "LDA": -1.881, "one-shot HSE06": -1.414}, "the_compound's_usual_phase": "wurtzite (P6₃mc)", "the_film's_energy_over_that_phase's_crystal_and_the_gases_meV_per_cation": {"r²SCAN+rVV10": -229.5, "r²SCAN": -233.0, "PBEsol": -207.1, "LDA": -270.6, "one-shot HSE06": -186.1}, "its_own_crystal's_part_of_that_meV_per_cation": {"r²SCAN+rVV10": 47.6, "r²SCAN": 48.1, "PBEsol": 44.7, "LDA": 45.3, "one-shot HSE06": 51.4}, "coverage": "9.29 × (H2O taken up) per nm²", "energy_of_the_change_from_the_bare_film_eV": {"for": "each (H2O taken up)", "r²SCAN+rVV10": -2.956, "r²SCAN": -2.836, "PBEsol": -2.66, "LDA": -3.007, "one-shot HSE06": -2.603, "methods_agree_on_the_sign": "yes"}}, "r²SCAN+rVV10_stress": {"about": "The film's stress beyond its crystal's, as the mean of its two faces. It's positive where a face would shrink, and x is along the cell's first axis.", "surface_stress_N_per_m": {"xx": 0.97, "yy": 0.03, "xy": -0.36}}, "levels_eV": {"the_top's_vacuum_over_the_bottom's": {"r²SCAN+rVV10": 0.0, "r²SCAN": 0.0, "PBEsol": 0.0, "LDA": 0.0}, "about_the_edges": "Against the vacuum beside each face. The film's own edges are its last filled and first empty levels, wherever in the film they lie. The crystal's edges are those of the bulk, placed by the mean potential at the middle layers' cations, so they leave out surface states and confinement.", "the_film's_own_edges": {"r²SCAN+rVV10": {"top": {"ionisation_energy": 5.98, "electron_affinity": 2.44}, "bottom": {"ionisation_energy": 5.98, "electron_affinity": 2.44}, "gap": 3.54}, "one-shot HSE06": {"top": {"ionisation_energy": 6.68, "electron_affinity": 2.42}, "bottom": {"ionisation_energy": 6.68, "electron_affinity": 2.42}, "gap": 4.26}}, "the_crystal's_edges": {"r²SCAN+rVV10": {"top": {"ionisation_energy": 6.62, "electron_affinity": 2.74}, "bottom": {"ionisation_energy": 6.63, "electron_affinity": 2.74}, "gap": 3.89}, "one-shot HSE06": {"top": {"ionisation_energy": 7.19, "electron_affinity": 2.73}, "bottom": {"ionisation_energy": 7.2, "electron_affinity": 2.73}, "gap": 4.47}}, "change_in_the_crystal's_ionisation_energy_from_the_bare_film_as_the_faces'_mean": {"r²SCAN+rVV10": 0.19, "one-shot HSE06": 0.19, "methods_agree_on_the_sign": "yes"}}, "r²SCAN+rVV10_structure": {"about": "Coordinations are Hoppe's effective ones, with their weighted bond lengths. An anion's charge is Bader's, with its hydrogens'. A face's anions are those down to 1.2 Å under its outer layer of cations.", "space_group_within_0.05_A": "P1", "its_cut_leaves_two_like_faces": true, "the_crystal": {"coordination": 4.0, "bond_A": 1.889, "bader_charge_e": 2.41, "anions": ["4 N on 4 cations at 1.89 Å, -2.41 e"]}, "layers_of_cations_from_the_top": {"coordination": [4.1, 4.0, 4.0, 4.0, 4.0, 4.0, 4.0, 4.0, 4.0, 4.1], "bond_A": [1.848, 1.864, 1.895, 1.888, 1.89, 1.89, 1.888, 1.895, 1.864, 1.848], "bader_charge_e": [2.45, 2.42, 2.4, 2.41, 2.41, 2.41, 2.41, 2.4, 2.42, 2.45]}, "spacings_between_them_A": [1.63, 1.51, 1.559, 1.535, 1.549, 1.535, 1.558, 1.51, 1.63], "their_changes_from_the_crystal's_percent": [5.7, -2.1, 1.1, -0.5, 0.4, -0.5, 1.0, -2.1, 5.7], "each_face's_anions_and_any_foreign_ones_inside": {"top": ["1 NH on 3 cations at 1.88 Å, -1.62 e", "2 NH2 on 1 cation at 1.81 Å, -0.78 e", "1 NH3 on 1 cation at 2.03 Å, +0.01 e", "3 O on 3 cations at 1.82 Å, -1.69 e", "2 OH on 1 cation at 1.74 Å, -0.84 e"], "bottom": ["1 NH on 3 cations at 1.88 Å, -1.61 e", "2 NH2 on 1 cation at 1.81 Å, -0.78 e", "1 NH3 on 1 cation at 2.03 Å, +0.01 e", "3 O on 3 cations at 1.82 Å, -1.69 e", "2 OH on 1 cation at 1.74 Å, -0.84 e"]}, "cell_A": [[6.169, 0.0, 0.0], [0.0, 8.725, 0.0], [0.0, 0.0, 33.2]], "fractional_positions": {"H": "0.1704 0.1607 0.7894; 0.4309 0.1523 0.7805; 0.6486 0.8252 0.7780; 0.8605 0.3692 0.7730; 0.5927 0.3698 0.7714; 0.2740 0.0065 0.7669; 0.0659 0.8187 0.7664; 0.7865 0.9667 0.7587; 0.1371 0.4894 0.7402; 0.4946 0.5620 0.7316; 0.2446 0.3118 0.2684; 0.8869 0.2392 0.2598; 0.5365 0.7169 0.2414; 0.8158 0.5686 0.2336; 0.0240 0.7563 0.2331; 0.3422 0.1201 0.2287; 0.6101 0.1195 0.2270; 0.3982 0.5756 0.2220; 0.1809 0.9022 0.2195; 0.9203 0.9106 0.2106", "N": "0.2826 0.1247 0.7691; 0.7286 0.3230 0.7595; 0.7642 0.8518 0.7575; 0.5010 0.6302 0.7065; 0.2503 0.8794 0.6640; 0.2482 0.3717 0.6640; 0.7502 0.8792 0.6633; 0.7510 0.3756 0.6629; 0.4997 0.6261 0.6166; 0.0006 0.6261 0.6160; 0.0000 0.1253 0.6157; 0.5004 0.1256 0.6154; 0.2503 0.8756 0.5700; 0.2502 0.3759 0.5699; 0.7501 0.8753 0.5698; 0.7502 0.3765 0.5697; 0.5001 0.6258 0.5233; 0.0001 0.1259 0.5231; 0.0003 0.6259 0.5231; 0.5003 0.1261 0.5230; 0.2503 0.8760 0.4770; 0.7503 0.3760 0.4768; 0.7501 0.8759 0.4768; 0.2501 0.3758 0.4767; 0.5000 0.6253 0.4302; 0.5002 0.1265 0.4302; 0.0002 0.6256 0.4300; 0.0002 0.1259 0.4300; 0.2503 0.8755 0.3846; 0.7500 0.8752 0.3842; 0.7505 0.3761 0.3839; 0.2496 0.3761 0.3834; 0.5009 0.1256 0.3371; 0.5001 0.6290 0.3367; 0.9981 0.1216 0.3360; 0.0002 0.6292 0.3360; 0.2509 0.3801 0.2935; 0.5139 0.6019 0.2425; 0.4782 0.0734 0.2405; 0.0326 0.8746 0.2309", "O": "0.2183 0.8171 0.7576; 0.2105 0.3982 0.7490; 0.9929 0.1361 0.7033; 0.9974 0.6371 0.7018; 0.5010 0.1406 0.7013; 0.2509 0.8905 0.2987; 0.7473 0.3870 0.2981; 0.7427 0.8860 0.2967; 0.9603 0.1481 0.2510; 0.9681 0.5669 0.2424", "Al": "0.2453 0.2405 0.7165; 0.7522 0.7519 0.7095; 0.2460 0.7478 0.7093; 0.7472 0.2478 0.7092; 0.4970 0.4944 0.6622; 0.9997 0.0024 0.6621; 0.5001 0.0024 0.6618; 0.0018 0.4958 0.6618; 0.2500 0.2510 0.6169; 0.2501 0.7515 0.6166; 0.7503 0.7510 0.6165; 0.7503 0.2507 0.6160; 0.4998 0.5013 0.5698; 0.0007 0.5012 0.5696; 0.0001 0.0007 0.5695; 0.5003 0.0008 0.5693; 0.2502 0.7508 0.5234; 0.2502 0.2511 0.5233; 0.7502 0.7507 0.5233; 0.7503 0.2511 0.5232; 0.5002 0.5007 0.4768; 0.5002 0.0012 0.4767; 0.0003 0.5007 0.4766; 0.0003 0.0011 0.4765; 0.2503 0.7508 0.4307; 0.7501 0.7506 0.4305; 0.7506 0.2512 0.4304; 0.2498 0.2513 0.4302; 0.5002 0.0006 0.3839; 0.5002 0.5009 0.3835; 0.0000 0.5014 0.3834; 0.0000 0.0010 0.3830; 0.7517 0.2458 0.3382; 0.2500 0.7522 0.3382; 0.7496 0.7522 0.3379; 0.2468 0.2443 0.3378; 0.4970 0.9977 0.2908; 0.9959 0.4976 0.2907; 0.5021 0.5018 0.2905; 0.9952 0.9904 0.2835"}}, "run_times": ["a crystal's r²SCAN+rVV10 relaxation in VASP, with steps from PET-MAD, 2 runs (2 to 4 atoms): 86 to 162 s each on 8 vCPUs (AMD EPYC).", "a search of the faces with the learned potential PET-MAD, 5 runs (20 to 110 atoms): 178 to 1,408 s each on 16 vCPUs (AMD EPYC, Intel Xeon).", "a film's r²SCAN+rVV10 relaxation in VASP, with steps from PET-MAD (20 atoms): 209 s on 16 vCPUs (Intel Xeon).", "a film's r²SCAN+rVV10 relaxation in VASP, with steps from PET-MAD, 10 runs (110 atoms): 677 to 2,246 s each on 32 vCPUs (AMD EPYC, Intel Xeon).", "relaxations with the learned potential PET-MAD (110 atoms): 58 s on 8 vCPUs (Intel Xeon).", "a film's single points in VASP, in r²SCAN+rVV10, r²SCAN, PBEsol and the LDA, with Bader's charges by critic2 (110 atoms): 990 s on 32 vCPUs (Intel Xeon).", "a film's one-shot HSE06 single point in VASP, after one in r²SCAN+rVV10 (110 atoms): 976 s on 32 vCPUs (AMD EPYC).", "a crystal's single points in VASP, in r²SCAN+rVV10, r²SCAN, PBEsol and the LDA, with Bader's charges by critic2, 4 runs (2 to 8 atoms): 71 to 229 s each on 8 vCPUs (AMD EPYC, Intel Xeon).", "a crystal's one-shot HSE06 single point in VASP, after one in r²SCAN+rVV10, 4 runs (2 to 8 atoms): 40 to 82 s each on 8 vCPUs (AMD EPYC).", "a film's single points in VASP, in r²SCAN+rVV10, r²SCAN, PBEsol and the LDA, with Bader's charges by critic2 (20 atoms): 257 s on 16 vCPUs (AMD EPYC).", "a film's one-shot HSE06 single point in VASP, after one in r²SCAN+rVV10 (20 atoms): 141 s on 16 vCPUs (AMD EPYC).", "a film's HSE06 single point in VASP, after one in r²SCAN+rVV10 (20 atoms): 406 s on 32 vCPUs (Intel Xeon).", "a crystal's HSE06 single point in VASP, after one in r²SCAN+rVV10 (2 atoms): 259 s on 16 vCPUs (Intel Xeon).", "a molecule's r²SCAN+rVV10 relaxation in VASP, and its single points in the other functionals (3 atoms): 457 s on 16 vCPUs (AMD EPYC)."]}